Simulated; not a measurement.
{"formula": "La2YBi3", "space_group": "P-3m1", "property": "band gap", "method": {"name": "HSE06, without phonons or spin–orbit coupling, but for the values that name the coupling", "program": "dft", "known_error": "In our tests HSE06 closed several narrow gaps, of up to 0.3 eV, and an optical one of 0.75 eV. A zero can also be false where the real crystal has a lower symmetry."}, "structure": {"cell": {"a": 4.61, "c": 11.272}, "sites": [["La", "2d", "1/3", "2/3", 0.3274], ["Y", "1a", 0, 0, 0], ["Bi", "1b", 0, 0, 0.5], ["Bi", "2d", "1/3", "2/3", 0.8445]], "relaxed_in": "r²SCAN+rVV10", "starting_structure": "a calculated one from the Open Quantum Materials Database"}, "values": {"band_gap_eV": 0.0, "band_gap_with_spin_orbit_eV": 0.0}, "ground_state": {"method": "r²SCAN+rVV10", "program": "dft", "energy_above_hull_meV_per_atom": 5, "band_gap_eV": 0.0, "band_gap_with_spin_orbit_eV": 0.0, "magnetic_order": "none"}, "notes_on_the_results": {"notes": ["The valence and conduction bands overlap, by at least 0.59 eV.", "When HSE06 is made self-consistent with spin–orbit coupling, any gap is still under 0.05 eV.", "The remaining notes are on the crystal's structure and ground state.", "Spin–orbit coupling takes the ground state's density of states at the Fermi level from 0.10 to 0.16 per eV per atom."]}, "run_times": {"this_property": ["HSE06 single point (6 atoms, 72 k-points): 17 s on 16 vCPUs (AMD EPYC).", "HSE06+SOC single point (6 atoms, 72 k-points): 95 s on 16 vCPUs (AMD EPYC).", "Together these used 30 vCPU-minutes."]}}